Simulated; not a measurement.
{"material": "amorphous Si₀.₇Sr₀.₃O₁.₇ on GaN", "family": "amorphous insulators on GaN and silicon carbide", "design": {"channel": "GaN", "host": "Si", "guest": "Sr", "share": 0.3, "nitrogen": 0}, "what": "one cell of amorphous Si₀.₇Sr₀.₃O₁.₇", "formula": "Sr12O68Si28", "method": "Quenched from the melt with the learned potential PET-MAD, which also gave the vibrations, and relaxed with its cell in r²SCAN (our DFT code). The gap with vibrations is from one snapshot, so its difference from the gap at rest is noisy. A gap is at Γ. It passes over one filled level for every 20 anions, and up to as many empty ones that are spread over fewer than ten atoms. The optical permittivity is from r²SCAN in VASP.", "check_against_measurements": {"summary": "Barriers for holes were compared with 18 photoemission values from three groups, mostly of simple oxides on GaN. A change of insulator within one group's values was 0.63 eV off, against 1.03 eV for predicting no change, but among the metal oxides alone it was hardly better than predicting no change. Barriers for electrons failed the same check (1.6 eV off, no better than no change), and oxynitrides, the interface's own dipole and the other properties are unchecked.", "properties": {"barrier for holes": {"bar": "missed, with an error in a change of 0.63 eV, where 0.5 was allowed and predicting no change gives 1.03", "least_change_taken_as_resolved": "0.65 eV"}}, "failed": {"barrier for electrons": "an error in a change of 1.63 eV, against a bar of 0.50 and 1.60 for predicting no change"}}, "known_limit": "Against 12 measured cases on GaN and SiC, ten of this method's conduction edges were within about 0.8 eV, as often high as low. MgO's was about 3 eV too low, and that of an oxide of Al and Ti 1.5 eV too high. So a change in the barrier for electrons between insulators was no better than predicting none.", "caveats": ["By our own rule, a cell is partly crystallised if its cations' strongest Bragg peak is over half a perfect crystal's. Glassy ones have 0.15 to 0.4 of it, and some lie between.", "The hybrid's gaps of these glasses can miss those of real films by about 2 eV either way. Silica's is 9.9 eV against a measured 8.9 (Afanas'ev and Stesmans, 2000), and MgO's barriers on GaN are 2.3 eV for holes and 0.1 for electrons, against a measured 1.2 and 2.8 (Supardan and colleagues, 2019)."], "quench_ps": 13.8, "partly_crystallised": false, "density_g_cm3": 2.94, "optical_permittivity_zz": 2.405, "gap_ev": {"r2scan": 4.885, "hse06": 5.912, "dielectric_dependent_pbe0": 8.281, "dielectric_dependent_pbe0_with_vibrations": 8.023}, "cations": {"Si": {"anions_around": 4.036, "median_bond_angstrom": 1.644}, "Sr": {"anions_around": 6.417, "median_bond_angstrom": 2.59}}, "largest_force_left_ev_angstrom": 0.044, "structure_from_learned_potential": {"lattice_angstrom": [[11.899, 0.0, 0.0], [0.0, 11.899, 0.0], [0.0, 0.0, 11.899]], "sites_fractional": [["O", 0.8042, 0.3731, 0.0016], ["O", 0.1668, 0.1453, 0.4761], ["Si", 0.8114, 0.9496, 0.0561], ["O", 0.4728, 0.9587, 0.998], ["O", 0.5689, 0.4064, 0.6366], ["O", 0.1652, 0.6684, 0.0841], ["O", 0.6159, 0.0163, 0.8316], ["O", 0.5922, 0.6562, 0.3502], ["O", 0.9253, 0.3784, 0.1778], ["Si", 0.1145, 0.795, 0.4655], ["O", 0.6736, 0.9343, 0.0402], ["Si", 0.8508, 0.3925, 0.8718], ["O", 0.7386, 0.2443, 0.6089], ["Sr", 0.8892, 0.6812, 0.907], ["O", 0.203, 0.3265, 0.9236], ["Sr", 0.0418, 0.0582, 0.6392], ["O", 0.8708, 0.5773, 0.0872], ["Sr", 0.3789, 0.3968, 0.7231], ["Sr", 0.6415, 0.3817, 0.3685], ["O", 0.9609, 0.5889, 0.5581], ["O", 0.1095, 0.5293, 0.9262], ["O", 0.0379, 0.7131, 0.7407], ["Sr", 0.6695, 0.5792, 0.682], ["Si", 0.2855, 0.1556, 0.5507], ["Si", 0.9148, 0.0326, 0.8373], ["Si", 0.5417, 0.0732, 0.732], ["O", 0.4436, 0.8277, 0.3467], ["O", 0.3899, 0.0937, 0.4869], ["Sr", 0.7978, 0.0592, 0.3531], ["O", 0.2815, 0.258, 0.2884], ["Si", 0.1537, 0.2261, 0.2597], ["Si", 0.5287, 0.0975, 0.4888], ["Sr", 0.2737, 0.91, 0.258], ["Si", 0.9486, 0.7081, 0.6319], ["Si", 0.5935, 0.0217, 0.9674], ["O", 0.8134, 0.509, 0.8224], ["O", 0.0592, 0.2964, 0.3294], ["O", 0.8268, 0.716, 0.6826], ["O", 0.7541, 0.4926, 0.5126], ["Si", 0.5138, 0.7476, 0.4279], ["O", 0.6364, 0.7941, 0.4827], ["O", 0.3599, 0.8729, 0.6451], ["Si", 0.8436, 0.2202, 0.6922], ["Si", 0.3328, 0.7454, 0.6079], ["O", 0.7413, 0.8327, 0.2868], ["O", 0.0034, 0.8062, 0.5487], ["O", 0.3904, 0.0778, 0.2128], ["Si", 0.2997, 0.9677, 0.7275], ["Si", 0.4004, 0.6477, 0.8371], ["O", 0.0923, 0.739, 0.3492], ["Si", 0.9288, 0.3474, 0.3117], ["O", 0.244, 0.0767, 0.6564], ["O", 0.5547, 0.2332, 0.5066], ["Si", 0.2374, 0.3259, 0.0556], ["O", 0.1266, 0.0907, 0.2746], ["O", 0.5954, 0.0544, 0.383], ["O", 0.2176, 0.7358, 0.536], ["O", 0.8489, 0.0835, 0.7247], ["Sr", 0.9457, 0.1891, 0.0413], ["Si", 0.1645, 0.8024, 0.0479], ["O", 0.9581, 0.9066, 0.7985], ["O", 0.2919, 0.9341, 0.8629], ["O", 0.3566, 0.2667, 0.0823], ["O", 0.0187, 0.1108, 0.8637], ["O", 0.1114, 0.8015, 0.9214], ["O", 0.9384, 0.4636, 0.3867], ["Si", 0.3798, 0.8765, 0.9454], ["Si", 0.8636, 0.5499, 0.4662], ["O", 0.8044, 0.2812, 0.8091], ["O", 0.9863, 0.3649, 0.8812], ["O", 0.1585, 0.9293, 0.4361], ["O", 0.4967, 0.5607, 0.8086], ["O", 0.2395, 0.458, 0.0926], ["Si", 0.0978, 0.049, 0.4037], ["O", 0.3252, 0.6667, 0.721], ["Si", 0.1123, 0.4106, 0.8554], ["Si", 0.2102, 0.5646, 0.0105], ["O", 0.2934, 0.2852, 0.5795], ["Si", 0.8241, 0.456, 0.1168], ["O", 0.3187, 0.5924, 0.9342], ["Si", 0.3931, 0.2116, 0.213], ["O", 0.8443, 0.0339, 0.1566], ["O", 0.9602, 0.2541, 0.6366], ["O", 0.5045, 0.2802, 0.242], ["O", 0.4386, 0.6967, 0.5319], ["Si", 0.7076, 0.7376, 0.375], ["O", 0.4141, 0.0475, 0.7551], ["O", 0.8327, 0.0307, 0.9434], ["Sr", 0.9406, 0.7433, 0.2149], ["O", 0.8291, 0.2671, 0.3457], ["O", 0.598, 0.1425, 0.0203], ["O", 0.9724, 0.0464, 0.4424], ["O", 0.8695, 0.8308, 0.0431], ["Sr", 0.5835, 0.3291, 0.0591], ["O", 0.4403, 0.7692, 0.8862], ["O", 0.1384, 0.2548, 0.1244], ["Si", 0.077, 0.8342, 0.794], ["O", 0.1043, 0.8728, 0.1406], ["O", 0.8234, 0.6623, 0.3932], ["Si", 0.6078, 0.2804, 0.6256], ["O", 0.1597, 0.4236, 0.7329], ["O", 0.7083, 0.4395, 0.1831], ["O", 0.1616, 0.9027, 0.7166], ["Sr", 0.0939, 0.3769, 0.5518], ["O", 0.5539, 0.2121, 0.7338], ["O", 0.5763, 0.0374, 0.6047], ["Sr", 0.5583, 0.9471, 0.2206], ["O", 0.3007, 0.8351, 0.0506]]}, "structure_after_r2scan": {"lattice_angstrom": [[11.813, 0.245, 0.055], [0.245, 11.537, 0.179], [0.055, 0.179, 12.135]], "sites_fractional": [["O", 0.8043, 0.3748, 0.0043], ["O", 0.1714, 0.1497, 0.4799], ["Si", 0.8087, 0.9577, 0.0581], ["O", 0.4704, 0.9564, 0.9893], ["O", 0.5539, 0.418, 0.6296], ["O", 0.1519, 0.6716, 0.0859], ["O", 0.6208, 0.0171, 0.8306], ["O", 0.6035, 0.6499, 0.3522], ["O", 0.9215, 0.3792, 0.1813], ["Si", 0.1265, 0.7902, 0.4683], ["O", 0.6705, 0.9463, 0.0437], ["Si", 0.8457, 0.3989, 0.8754], ["O", 0.7328, 0.2552, 0.6126], ["Sr", 0.8839, 0.6909, 0.9089], ["O", 0.2001, 0.3246, 0.9261], ["Sr", 0.0423, 0.0664, 0.6424], ["O", 0.8694, 0.5822, 0.085], ["Sr", 0.3738, 0.3905, 0.7309], ["Sr", 0.6356, 0.3931, 0.3615], ["O", 0.9642, 0.5782, 0.5618], ["O", 0.0982, 0.5333, 0.9267], ["O", 0.0359, 0.7064, 0.7392], ["Sr", 0.6662, 0.5818, 0.6823], ["Si", 0.2898, 0.1573, 0.553], ["Si", 0.9136, 0.0353, 0.8383], ["Si", 0.5458, 0.0691, 0.7274], ["O", 0.4413, 0.82, 0.3458], ["O", 0.397, 0.0927, 0.4926], ["Sr", 0.8044, 0.057, 0.3519], ["O", 0.2824, 0.2623, 0.2842], ["Si", 0.1572, 0.2226, 0.2592], ["Si", 0.5362, 0.0985, 0.4892], ["Sr", 0.2666, 0.8976, 0.2537], ["Si", 0.9507, 0.7035, 0.6296], ["Si", 0.5866, 0.0288, 0.962], ["O", 0.8065, 0.5226, 0.8291], ["O", 0.0579, 0.2905, 0.3269], ["O", 0.8248, 0.7199, 0.6701], ["O", 0.7527, 0.4957, 0.5163], ["Si", 0.5175, 0.7407, 0.4273], ["O", 0.6356, 0.795, 0.4774], ["O", 0.362, 0.8596, 0.6456], ["Si", 0.8379, 0.2322, 0.6949], ["Si", 0.3414, 0.7294, 0.6104], ["O", 0.7442, 0.8361, 0.2851], ["O", 0.0103, 0.7979, 0.5441], ["O", 0.3905, 0.0743, 0.2142], ["Si", 0.3022, 0.9597, 0.7249], ["Si", 0.4037, 0.6336, 0.8477], ["O", 0.1119, 0.7469, 0.3476], ["Si", 0.9269, 0.3462, 0.3132], ["O", 0.247, 0.0772, 0.6587], ["O", 0.5564, 0.239, 0.5013], ["Si", 0.2341, 0.3216, 0.0553], ["O", 0.1379, 0.0836, 0.2836], ["O", 0.6007, 0.0531, 0.384], ["O", 0.2254, 0.7184, 0.5414], ["O", 0.8471, 0.0913, 0.7284], ["Sr", 0.9536, 0.1871, 0.0391], ["Si", 0.16, 0.8084, 0.0404], ["O", 0.9538, 0.9041, 0.7979], ["O", 0.288, 0.9322, 0.859], ["O", 0.3581, 0.266, 0.0808], ["O", 0.0212, 0.1072, 0.8609], ["O", 0.1112, 0.7971, 0.9159], ["O", 0.9394, 0.4614, 0.389], ["Si", 0.3793, 0.8728, 0.9414], ["Si", 0.8653, 0.5472, 0.4713], ["O", 0.7961, 0.2934, 0.8089], ["O", 0.9823, 0.3644, 0.8805], ["O", 0.1726, 0.9263, 0.4489], ["O", 0.4993, 0.5338, 0.8415], ["O", 0.2261, 0.4556, 0.0935], ["Si", 0.1074, 0.0493, 0.4129], ["O", 0.344, 0.6451, 0.7225], ["Si", 0.1074, 0.4128, 0.8567], ["Si", 0.1967, 0.566, 0.011], ["O", 0.2951, 0.29, 0.5806], ["Si", 0.8203, 0.4595, 0.1157], ["O", 0.3061, 0.5952, 0.9367], ["Si", 0.3958, 0.2121, 0.2102], ["O", 0.8414, 0.0424, 0.1547], ["O", 0.9551, 0.2663, 0.6401], ["O", 0.5061, 0.2809, 0.2359], ["O", 0.4487, 0.6838, 0.5326], ["Si", 0.7126, 0.7389, 0.3746], ["O", 0.4218, 0.0295, 0.7489], ["O", 0.8327, 0.038, 0.9445], ["Sr", 0.9509, 0.7395, 0.2128], ["O", 0.8246, 0.2699, 0.3493], ["O", 0.5793, 0.1566, 0.0021], ["O", 0.9795, 0.0485, 0.4473], ["O", 0.8695, 0.8338, 0.0487], ["Sr", 0.5749, 0.3474, 0.0521], ["O", 0.4428, 0.7604, 0.885], ["O", 0.1395, 0.2457, 0.1251], ["Si", 0.0756, 0.8286, 0.7899], ["O", 0.0994, 0.8871, 0.1273], ["O", 0.8333, 0.6663, 0.397], ["Si", 0.5986, 0.2882, 0.6195], ["O", 0.1561, 0.4268, 0.7364], ["O", 0.7015, 0.4492, 0.1779], ["O", 0.162, 0.8962, 0.7132], ["Sr", 0.0958, 0.3836, 0.555], ["O", 0.5406, 0.2136, 0.7229], ["O", 0.5887, 0.0367, 0.6036], ["Sr", 0.559, 0.9491, 0.224], ["O", 0.2985, 0.83, 0.0447]]}, "run_times": ["r²SCAN and HSE06 on the channel's crystal in our DFT code (4 atoms): 11 s on 16 vCPUs (Intel Xeon).", "melt, quench and vibrations of the glass with PET-MAD, 6 runs (108 atoms): 1,005 to 2,732 s each on 4 vCPUs (AMD EPYC, Intel Xeon).", "r²SCAN relaxation of the glass in our DFT code, 6 runs (108 atoms): 101 to 425 s each on 16 vCPUs (AMD EPYC, Intel Xeon).", "levels of the glass in our DFT code, once with HSE06 and twice with dielectric-dependent PBE0, 6 runs (108 atoms): 180 to 678 s each on 16 vCPUs (AMD EPYC, Intel Xeon).", "melt and quench of the insulator on the channel with PET-MAD, 10 runs (293 atoms): 996 to 2,122 s each on 16 vCPUs (AMD EPYC, Intel Xeon).", "r²SCAN relaxation of the stack in our DFT code, 10 runs (383 atoms): 360 to 861 s each on 16 vCPUs (AMD EPYC, Intel Xeon)."]}